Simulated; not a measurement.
{"formula": "La2Y3Au2", "space_group": "C2/m", "property": "magnetic ground state among collinear orders", "method": {"name": "r²SCAN", "program": "dft", "known_error": "On metals with no moment on V to Ni or in an f shell in our tests, it told rightly whether a magnet has a net moment or is an antiferromagnet in 4 of 7, gave moments to 7 of 18 that have no magnetic order, and made weak magnets' moments several times too large. Its competing phases and elements may have used any of our builds. Put on one zero, their energies agreed within 0.13 meV per atom in nine of ten, but about one magnetic run in fifty ended in another state."}, "notes": ["The moments are spins alone, and a site's is that within a sphere whose radius is about 0.4 of its atom's shortest bond.", "A label such as Y2 counts that element's sites, in the structure's order.", "The values with spin–orbit coupling rest on a further run, with no atom moved and the spins started along c. All the others leave it out.", "r²SCAN can give a metal moments that are too large, or that the real one lacks, and can choose the wrong order."], "caution": "Some of these results are doubtful; see the notes after them.", "values": {"magnetic_order": "antiferromagnetic", "kind_of_order_is_decided_in_this_method": true, "net_moment_μB_per_formula_unit": 0.0, "site_moments_μB": {"La": [0.03, -0.03], "Y2": [0.16, -0.16]}, "with_spin_orbit": {"sizes_of_spin_moments_μB": {"Y": {"from": 0.0, "to": 0.15}}}, "without_it_on_the_same_k_points": {"sizes_of_spin_moments_μB": {"Y": {"from": 0.0, "to": 0.16}}}, "list_of_orders": [{"order": "the ground state's order (spins opposed in all of the Y2–Y2 pairs at 3.69 Å)", "energy_meV_per_magnetic_atom": -3.3}, {"order": "parallel spins", "energy_meV_per_magnetic_atom": 0}, {"order": "spins opposed in all of the La–La pairs at 5.45 Å (0.2 μB on La and no moment on Y)", "energy_meV_per_magnetic_atom": 38}]}, "structure": {"cell": {"a": 12.916, "b": 3.823, "c": 9.479, "beta": 116.95}, "sites": [["La", "4i", 0.3415, 0, 0.1878], ["Y", "2a", 0, 0, 0], ["Y", "4i", 0.1151, 0, 0.4435], ["Au", "4i", 0.3397, 0, 0.7623]], "relaxed_in": "r²SCAN", "starting_structure": "a calculated one from the Alexandria database"}, "ground_state": {"method": "r²SCAN", "program": "dft", "energy_above_hull_meV_per_atom": 35}, "notes_on_the_results": {"notes": ["By their coarse meshes of k-points, the list's energies can be several meV off.", "Spins are parallel out to 3.59 Å, and opposed in all of the Y2–Y2 pairs at 3.68 Å and in none at 3.82 Å.", "This is the lowest state found from 14 collinear starts. The list's distances and energies, per magnetic atom, are from rougher runs with fewer k-points, on the structure relaxed from parallel spins. With the two compared states relaxed and with the full k-points, this state lies 5.2 meV per magnetic atom below parallel spins. The list leaves out the state without moments, which lies at +57. The atoms that count as magnetic here are 2/3 of the Y."]}}